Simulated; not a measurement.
{"material": "amorphous Ta₇₆Ti₂₄ oxide", "family": "optical oxide films and glasses", "design": {"base": "Ta", "second": "Ti", "second_percent": 24, "third": null, "third_percent": 0, "fourth": null, "fourth_percent": 0}, "nominal_atomic_percent": {"O": 70.41, "Ta": 22.49, "Ti": 7.1}, "method": "One cell of this glass, which learned potentials quenched from the melt and DFT then relaxed. One cell's values scatter about the glass's. Springs kept the hot anions from pairing. So fast a quench leaves more disorder than a real glass has, and the composition may really crystallise or unmix. VASP then calculated the cells in r²SCAN+rVV10 at one k-point, without spin. A cell counts as relaxed if no force is over 0.15 eV/Å. A learned potential proposes how the ions follow a strain or a field, and directions in which it slides are pinned. That can leave one cell's modulus a fifth too high. The moduli are Voigt's averages, an upper bound. Neighbours are counted within 1.32 times the cation's usual distance to its three nearest anions, and their means are over the cations. The mean bond length averages each kind of bond's median. The formation energy is from the elements' crystals and molecules, whose runs had their own cutoff and k-meshes, with no correction. The electrons' responses are plain r²SCAN's. The spectrum is of independent electrons on a finer mesh, with the empty bands raised by HSE06's shift. Tauc's line is fitted where α is 30,000 to 200,000 per cm, and no gap is given where it ends well below the cells' lowest transitions. The index is at 633 nm, from ε∞ in a finite field, with that spectrum's dispersion.", "check_against_measurements": {"summary": "Against measurements on dense films and bulk glasses of oxides and oxynitrides, this method's mean error, and its root-mean-square error in a change, were: density 1% low and 5% (45 cases); Young's modulus 18% low and 21% (29 cases); index 1% high and 3% (34 cases); dielectric constant κ 3% low and 37% (76 cases); Tauc gap 13% low and 23% (31 cases, and 1 with no value). Over amorphous materials of all sorts, they were 1% high and 2% for 50 bond lengths, and 1% high and 13% for 53 coordination numbers. No formation energy or thermal conductivity was compared.", "properties": {"density": {"bar": "met", "least_change_taken_as_resolved": "12%"}, "Young's modulus": {"bar": "missed, with an error in a change of 21% (23% among films), against a bar of 11% and 64% for predicting no change", "least_change_taken_as_resolved": "26%"}, "refractive index": {"bar": "missed, with an error in a change of 4.1% among films, against a bar of 3.5% and 19% for predicting no change", "least_change_taken_as_resolved": "7%"}, "dielectric constant κ": {"bar": "missed, with an error in a change of 37% (45% among films), against a bar of 15% and 90% for predicting no change", "least_change_taken_as_resolved": "57%"}, "Tauc gap": {"bar": "missed, with an error in a change of 23%, against a bar of 9% and 39% for predicting no change", "least_change_taken_as_resolved": "26%"}, "mean bond length": {"bar": "missed, with an error in a change of 2.7% among films, against a bar of 2% and 22% for predicting no change", "least_change_taken_as_resolved": "4%"}, "mean coordination number": {"bar": "missed, with an error in a change of 13% (15% among films), against a bar of 10% and 69% for predicting no change", "least_change_taken_as_resolved": "17%"}}}, "atoms_in_the_cell": {"O": 69, "Ta": 22, "Ti": 7}, "density_g_per_cm3": 6.103, "youngs_modulus_gpa": 74.134, "mean_coordination": 5.241, "mean_bond_length_angstrom": 1.925, "formation_energy_ev_per_atom": -3.064, "static_dielectric_constant": 16.091, "refractive_index": 2.048, "tauc_gap_ev": 4.553, "bulk_modulus_gpa": 54.374, "shear_modulus_gpa": 29.123, "electronic_dielectric_constant": 4.017, "hse06_gap_between_levels_at_gamma_ev": 4.338, "failures": [], "structure_from_the_learned_potential": {"cubic_cell_side_angstrom": 11.39, "positions_angstrom": {"O": [[6.165, 1.542, 3.299], [2.06, 3.576, 6.024], [5.181, 6.76, 8.091], [3.539, 2.452, 3.951], [11.245, 10.936, 3.078], [2.574, 0.187, 2.649], [4.691, 10.788, 4.118], [11.375, 2.155, 6.646], [8.554, 10.09, 0.451], [5.859, 4.324, 6.803], [3.322, 6.356, 6.152], [9.058, 0.836, 10.262], [0.131, 4.115, 4.327], [8.946, 0.771, 7.628], [8.955, 9.553, 9.088], [10.858, 8.741, 10.889], [0.043, 11.135, 9.378], [7.192, 9.174, 4.052], [4.513, 1.231, 1.196], [8.81, 8.308, 6.446], [9.532, 6.041, 8.671], [7.525, 7.797, 0.803], [1.522, 1.291, 0.087], [1.473, 3.095, 2.382], [6.354, 11.201, 10.978], [5.659, 7.843, 5.359], [6.247, 3.0, 0.332], [8.364, 3.276, 7.558], [2.104, 7.847, 9.681], [9.642, 8.441, 2.284], [10.807, 11.088, 0.709], [8.408, 0.08, 2.744], [1.779, 8.591, 6.17], [7.637, 3.351, 4.622], [4.496, 4.6, 1.652], [9.474, 5.086, 5.774], [2.012, 10.265, 11.157], [0.23, 5.97, 10.269], [1.886, 6.819, 0.581], [8.579, 6.724, 3.892], [5.355, 7.391, 2.583], [5.699, 9.858, 1.935], [6.485, 1.698, 9.217], [6.388, 5.308, 10.799], [2.485, 5.524, 3.827], [1.905, 1.976, 8.742], [4.332, 2.967, 10.146], [10.328, 5.721, 2.385], [5.474, 8.534, 10.65], [0.334, 6.95, 4.681], [8.546, 3.506, 10.244], [10.966, 3.735, 8.654], [5.298, 5.299, 4.451], [11.189, 10.633, 6.344], [11.074, 3.604, 11.378], [11.106, 8.314, 8.085], [2.463, 4.282, 11.256], [7.289, 5.338, 2.048], [7.248, 6.244, 6.26], [9.038, 5.61, 0.189], [2.018, 4.91, 8.523], [2.184, 10.498, 8.237], [3.372, 8.37, 3.939], [3.883, 0.38, 9.925], [1.244, 9.168, 1.798], [4.126, 5.988, 10.343], [7.536, 7.463, 9.136], [8.44, 2.892, 1.874], [9.301, 1.347, 4.749]], "Ta": [[2.274, 7.272, 4.912], [9.27, 7.864, 8.211], [4.264, 0.966, 3.065], [5.923, 6.906, 9.804], [5.216, 6.039, 6.296], [7.749, 4.324, 6.187], [5.211, 1.363, 10.798], [6.651, 9.536, 0.407], [10.208, 0.832, 6.281], [8.242, 1.994, 9.031], [9.946, 10.529, 10.354], [1.248, 8.478, 11.371], [5.271, 8.998, 3.706], [10.206, 4.825, 10.074], [10.48, 5.649, 4.257], [7.969, 1.873, 3.351], [9.745, 10.321, 2.148], [2.045, 3.761, 4.084], [1.222, 3.366, 7.75], [1.995, 0.268, 9.744], [8.741, 6.736, 1.801], [2.183, 6.001, 10.161]], "Ti": [[5.513, 5.62, 2.719], [4.642, 4.356, 11.222], [1.273, 3.068, 0.577], [0.884, 9.541, 7.387], [7.678, 4.048, 0.526], [7.666, 7.784, 5.127], [1.208, 10.968, 1.666]]}}, "structure_relaxed_by_dft": {"cubic_cell_side_angstrom": 11.383, "positions_angstrom": {"O": [[6.16, 1.604, 3.33], [2.05, 3.595, 6.018], [5.187, 6.735, 8.108], [3.52, 2.445, 3.951], [11.204, 10.941, 3.105], [2.584, 0.166, 2.647], [4.715, 10.794, 4.137], [11.373, 2.131, 6.646], [8.543, 10.065, 0.457], [5.897, 4.329, 6.789], [3.34, 6.389, 6.122], [9.03, 0.84, 10.284], [0.113, 4.118, 4.318], [8.951, 0.749, 7.632], [8.95, 9.551, 9.066], [10.818, 8.72, 10.885], [0.026, 11.159, 9.405], [7.217, 9.198, 4.057], [4.526, 1.225, 1.199], [8.836, 8.352, 6.419], [9.51, 6.03, 8.655], [7.5, 7.751, 0.718], [1.513, 1.294, 0.088], [1.45, 3.062, 2.382], [6.365, 11.187, 10.972], [5.678, 7.858, 5.358], [6.268, 2.956, 0.318], [8.383, 3.266, 7.532], [2.107, 7.847, 9.724], [9.574, 8.435, 2.294], [10.792, 11.064, 0.731], [8.364, 0.118, 2.702], [1.8, 8.601, 6.13], [7.73, 3.45, 4.568], [4.511, 4.581, 1.655], [9.514, 5.181, 5.826], [1.968, 10.245, 11.193], [0.219, 5.99, 10.242], [1.866, 6.784, 0.615], [8.535, 6.699, 3.881], [5.413, 7.377, 2.592], [5.682, 9.845, 1.928], [6.479, 1.681, 9.186], [6.389, 5.281, 10.795], [2.496, 5.52, 3.801], [1.888, 1.95, 8.752], [4.328, 2.963, 10.138], [10.314, 5.747, 2.366], [5.427, 8.551, 10.628], [0.342, 6.964, 4.653], [8.547, 3.505, 10.222], [10.952, 3.725, 8.648], [5.323, 5.305, 4.456], [11.166, 10.598, 6.323], [11.064, 3.616, 11.372], [11.115, 8.287, 8.072], [2.46, 4.272, 11.261], [7.293, 5.31, 2.027], [7.259, 6.278, 6.289], [9.032, 5.6, 0.174], [2.01, 4.893, 8.544], [2.156, 10.453, 8.258], [3.398, 8.373, 3.892], [3.875, 0.367, 9.939], [1.199, 9.131, 1.841], [4.13, 5.993, 10.363], [7.533, 7.469, 9.123], [8.481, 2.906, 1.845], [9.266, 1.33, 4.736]], "Ta": [[2.288, 7.277, 4.864], [9.265, 7.863, 8.189], [4.27, 0.969, 3.07], [5.93, 6.905, 9.826], [5.236, 6.049, 6.304], [7.79, 4.361, 6.185], [5.227, 1.356, 10.788], [6.637, 9.506, 0.392], [10.195, 0.813, 6.263], [8.244, 1.983, 9.015], [9.921, 10.522, 10.359], [1.215, 8.447, 0.007], [5.293, 9.007, 3.702], [10.187, 4.828, 10.058], [10.471, 5.668, 4.253], [7.971, 1.913, 3.341], [9.699, 10.319, 2.161], [2.03, 3.76, 4.078], [1.213, 3.348, 7.75], [1.981, 0.255, 9.76], [8.719, 6.724, 1.797], [2.175, 5.983, 10.18]], "Ti": [[5.536, 5.604, 2.724], [4.647, 4.352, 11.216], [1.261, 3.058, 0.58], [0.886, 9.52, 7.352], [7.689, 4.029, 0.517], [7.677, 7.8, 5.127], [1.186, 10.935, 1.704]]}}, "run_times": ["melt and quench on the learned potential PET-MAD-S 1.6 (with VASP's single points, to correct its pressure), 6 runs (98 atoms): 5,637 to 8,111 s each on 4 vCPUs (AMD EPYC, Intel Xeon).", "r²SCAN+rVV10 relaxation in VASP, 6 runs (98 atoms): 820 to 6,377 s each on 16 vCPUs (AMD EPYC).", "r²SCAN response to a field in VASP, 4 runs (98 atoms): 1,862 to 3,033 s each on 16 vCPUs (AMD EPYC).", "r²SCAN+rVV10 force constants in VASP, 4 runs (98 atoms): 597 to 1,219 s each on 16 vCPUs (AMD EPYC, Intel Xeon).", "r²SCAN+rVV10 elastic constants in VASP, 6 runs (98 atoms): 972 to 1,801 s each on 16 vCPUs (AMD EPYC, Intel Xeon).", "HSE06 levels in VASP, 4 runs (98 atoms): 188 to 574 s each on 16 vCPUs (AMD EPYC, Intel Xeon).", "r²SCAN optical spectrum in VASP, 4 runs (98 atoms): 743 to 996 s each on 16 vCPUs (AMD EPYC, Intel Xeon)."]}